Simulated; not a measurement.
{"formula": "PbV2O6", "space_group": "C2/m", "property": "shifts of the vibrations at Γ with pressure", "method": {"name": "harmonic modes at Γ, from force constants by displacements in r²SCAN+rVV10, in cells with 2% less and more volume, with the shape and atoms relaxed", "program": "The DFT code, with our own scripts for the modes and their slopes", "known_error": "In our tests on 14 insulators without moments, half of 62 measured slopes, all under 10 cm⁻¹ per GPa, were met within 0.4, and nine in ten within 1.1."}, "notes": ["A Grüneisen parameter is −d ln ν/d ln V, and a slope is that times the frequency over the bulk modulus, both at zero pressure and 0 K.", "Under 50 cm⁻¹ neither a Grüneisen parameter nor a slope counts as a value, since a small error in the forces can change them much.", "In our tests, two codes' Grüneisen parameters differed by up to 0.15 for lines above 170 cm⁻¹, and mostly by up to 0.4 for those from 90 to 150, and none under 90 was compared. For a line near 90 cm⁻¹ that pressure softens fast, they were −5.9 and −4.4.", "Polar modes are taken at their transverse frequencies.", "The cell's angles change too, so the axes' changes needn't add up to the volume's.", "The vibrations are calculated without spin–orbit coupling, which can shift them with such heavy atoms.", "The remaining notes are on the crystal's structure and ground state.", "In our tests on thirteen oxides of pentavalent V, the gap in r²SCAN was from 13% narrower than the measured one to 30% wider, and more often wider."], "caution": "The crystal's structure or ground state is in some doubt; see the notes after the results.", "values": {"highest_mode_slope_cm-1_per_GPa": 2.1, "highest_mode_gruneisen_parameter": 0.08, "least_gruneisen_parameter_of_modes_from_50_cm-1": -0.12, "modes": [{"frequency_cm-1": 36, "symmetry": "Ag", "allowed_in": "Raman", "gruneisen_parameter": null, "slope_cm-1_per_GPa": null, "kinetic_energy_and_motion": "Pb 63%, V 20%, O 17%"}, {"frequency_cm-1": 42, "symmetry": "Bg", "allowed_in": "Raman", "gruneisen_parameter": null, "slope_cm-1_per_GPa": null, "kinetic_energy_and_motion": "Pb 94%"}, {"frequency_cm-1": 51, "symmetry": "Ag", "allowed_in": "Raman", "gruneisen_parameter": 0.1, "slope_cm-1_per_GPa": 0.1, "kinetic_energy_and_motion": "Pb 72%, O 15%"}, {"frequency_cm-1": 68, "symmetry": "Au", "allowed_in": "infrared", "gruneisen_parameter": 2.6, "slope_cm-1_per_GPa": 4.8, "kinetic_energy_and_motion": "Pb 49%, V 29%, O 23%"}, {"frequency_cm-1": 88, "symmetry": "Bg", "allowed_in": "Raman", "gruneisen_parameter": 2.1, "slope_cm-1_per_GPa": 5.0, "kinetic_energy_and_motion": "V 61%, O 34%"}, {"frequency_cm-1": 91, "symmetry": "Bu", "allowed_in": "infrared", "gruneisen_parameter": -0.1, "slope_cm-1_per_GPa": -0.2, "kinetic_energy_and_motion": "O 49%, V 25%, Pb 25%"}, {"frequency_cm-1": 94, "symmetry": "Ag", "allowed_in": "Raman", "gruneisen_parameter": 2.3, "slope_cm-1_per_GPa": 6.0, "kinetic_energy_and_motion": "O 39%, Pb 37%, V 24%"}, {"frequency_cm-1": 100, "symmetry": "Bu", "allowed_in": "infrared", "gruneisen_parameter": 1.9, "slope_cm-1_per_GPa": 5.2, "kinetic_energy_and_motion": "O 41%, Pb 37%, V 23%"}, {"frequency_cm-1": 111, "symmetry": "Bu", "allowed_in": "infrared", "gruneisen_parameter": 0.7, "slope_cm-1_per_GPa": 2.3, "kinetic_energy_and_motion": "O 55%, Pb 29%, V 16%"}, {"frequency_cm-1": 112, "symmetry": "Ag", "allowed_in": "Raman", "gruneisen_parameter": 2.9, "slope_cm-1_per_GPa": 9.0, "kinetic_energy_and_motion": "O 47%, V 41%"}, {"frequency_cm-1": 130, "symmetry": "Ag", "allowed_in": "Raman", "gruneisen_parameter": 1.9, "slope_cm-1_per_GPa": 7.0, "kinetic_energy_and_motion": "O 55%, V 41%"}, {"frequency_cm-1": 145, "symmetry": "Bu", "allowed_in": "infrared", "gruneisen_parameter": 0.8, "slope_cm-1_per_GPa": 3.1, "kinetic_energy_and_motion": "O 72%, V 25%"}, {"frequency_cm-1": 149, "symmetry": "Ag", "allowed_in": "Raman", "gruneisen_parameter": 2.4, "slope_cm-1_per_GPa": 10.0, "kinetic_energy_and_motion": "O 93%"}, {"frequency_cm-1": 161, "symmetry": "Au", "allowed_in": "infrared", "gruneisen_parameter": 0.6, "slope_cm-1_per_GPa": 2.5, "kinetic_energy_and_motion": "V 72%, O 28%"}, {"frequency_cm-1": 162, "symmetry": "Bg", "allowed_in": "Raman", "gruneisen_parameter": 0.5, "slope_cm-1_per_GPa": 2.3, "kinetic_energy_and_motion": "V 73%, O 27%"}, {"frequency_cm-1": 204, "symmetry": "Bu", "allowed_in": "infrared", "gruneisen_parameter": 1.12, "slope_cm-1_per_GPa": 6.3, "kinetic_energy_and_motion": "O 95%"}, {"frequency_cm-1": 226, "symmetry": "Ag", "allowed_in": "Raman", "gruneisen_parameter": 1.93, "slope_cm-1_per_GPa": 12.1, "kinetic_energy_and_motion": "O 88%"}, {"frequency_cm-1": 233, "symmetry": "Bg", "allowed_in": "Raman", "gruneisen_parameter": 0.25, "slope_cm-1_per_GPa": 1.6, "kinetic_energy_and_motion": "O 98%"}, {"frequency_cm-1": 244, "symmetry": "Bu", "allowed_in": "infrared", "gruneisen_parameter": 0.75, "slope_cm-1_per_GPa": 5.1, "kinetic_energy_and_motion": "O 68%, V 32%"}, {"frequency_cm-1": 245, "symmetry": "Au", "allowed_in": "infrared", "gruneisen_parameter": 0.12, "slope_cm-1_per_GPa": 0.8, "kinetic_energy_and_motion": "O 75%, V 25%"}, {"frequency_cm-1": 249, "symmetry": "Au", "allowed_in": "infrared", "gruneisen_parameter": 0.19, "slope_cm-1_per_GPa": 1.4, "kinetic_energy_and_motion": "O 63%, V 37%"}, {"frequency_cm-1": 252, "symmetry": "Ag", "allowed_in": "Raman", "gruneisen_parameter": 0.48, "slope_cm-1_per_GPa": 3.4, "kinetic_energy_and_motion": "O 58%, V 41%"}, {"frequency_cm-1": 253, "symmetry": "Bg", "allowed_in": "Raman", "gruneisen_parameter": 0.4, "slope_cm-1_per_GPa": 2.8, "kinetic_energy_and_motion": "O 78%, V 22%"}, {"frequency_cm-1": 260, "symmetry": "Au", "allowed_in": "infrared", "gruneisen_parameter": 0.39, "slope_cm-1_per_GPa": 2.9, "kinetic_energy_and_motion": "O 99%"}, {"frequency_cm-1": 275, "symmetry": "Bg", "allowed_in": "Raman", "gruneisen_parameter": 0.6, "slope_cm-1_per_GPa": 4.6, "kinetic_energy_and_motion": "O 73%, V 27%"}, {"frequency_cm-1": 298, "symmetry": "Bu", "allowed_in": "infrared", "gruneisen_parameter": -0.12, "slope_cm-1_per_GPa": -1.0, "kinetic_energy_and_motion": "O 70%, V 30%"}, {"frequency_cm-1": 304, "symmetry": "Ag", "allowed_in": "Raman", "gruneisen_parameter": 0.46, "slope_cm-1_per_GPa": 3.9, "kinetic_energy_and_motion": "O 78%, V 22%"}, {"frequency_cm-1": 319, "symmetry": "Au", "allowed_in": "infrared", "gruneisen_parameter": 0.51, "slope_cm-1_per_GPa": 4.5, "kinetic_energy_and_motion": "O 99%"}, {"frequency_cm-1": 328, "symmetry": "Bg", "allowed_in": "Raman", "gruneisen_parameter": 0.79, "slope_cm-1_per_GPa": 7.2, "kinetic_energy_and_motion": "O 99%"}, {"frequency_cm-1": 348, "symmetry": "Bu", "allowed_in": "infrared", "gruneisen_parameter": 0.16, "slope_cm-1_per_GPa": 1.6, "kinetic_energy_and_motion": "O 93%"}, {"frequency_cm-1": 354, "symmetry": "Ag", "allowed_in": "Raman", "gruneisen_parameter": 0.55, "slope_cm-1_per_GPa": 5.5, "kinetic_energy_and_motion": "O 96%"}, {"frequency_cm-1": 377, "symmetry": "Ag", "allowed_in": "Raman", "gruneisen_parameter": 0.04, "slope_cm-1_per_GPa": 0.4, "kinetic_energy_and_motion": "O 90%"}, {"frequency_cm-1": 380, "symmetry": "Bu", "allowed_in": "infrared", "gruneisen_parameter": 0.19, "slope_cm-1_per_GPa": 2.0, "kinetic_energy_and_motion": "O 83%, V 16%"}, {"frequency_cm-1": 422, "symmetry": "Bu", "allowed_in": "infrared", "gruneisen_parameter": 0.23, "slope_cm-1_per_GPa": 2.7, "kinetic_energy_and_motion": "O 57%, V 42%"}, {"frequency_cm-1": 433, "symmetry": "Ag", "allowed_in": "Raman", "gruneisen_parameter": 0.22, "slope_cm-1_per_GPa": 2.6, "kinetic_energy_and_motion": "O 60%, V 40%"}, {"frequency_cm-1": 478, "symmetry": "Au", "allowed_in": "infrared", "gruneisen_parameter": 0.55, "slope_cm-1_per_GPa": 7.3, "kinetic_energy_and_motion": "O 91%; stretches V–O"}, {"frequency_cm-1": 479, "symmetry": "Bg", "allowed_in": "Raman", "gruneisen_parameter": 0.55, "slope_cm-1_per_GPa": 7.4, "kinetic_energy_and_motion": "O 91%; stretches V–O"}, {"frequency_cm-1": 558, "symmetry": "Bu", "allowed_in": "infrared", "gruneisen_parameter": 0.15, "slope_cm-1_per_GPa": 2.4, "kinetic_energy_and_motion": "O 99%"}, {"frequency_cm-1": 558, "symmetry": "Ag", "allowed_in": "Raman", "gruneisen_parameter": 0.15, "slope_cm-1_per_GPa": 2.3, "kinetic_energy_and_motion": "O 99%"}, {"frequency_cm-1": 586, "symmetry": "Bu", "allowed_in": "infrared", "gruneisen_parameter": 0.05, "slope_cm-1_per_GPa": 0.8, "kinetic_energy_and_motion": "O 67%, V 32%"}, {"frequency_cm-1": 602, "symmetry": "Ag", "allowed_in": "Raman", "gruneisen_parameter": 0.09, "slope_cm-1_per_GPa": 1.5, "kinetic_energy_and_motion": "O 69%, V 30%"}, {"frequency_cm-1": 711, "symmetry": "Au", "allowed_in": "infrared", "gruneisen_parameter": 0.13, "slope_cm-1_per_GPa": 2.5, "kinetic_energy_and_motion": "O 98%; stretches V–O"}, {"frequency_cm-1": 711, "symmetry": "Bg", "allowed_in": "Raman", "gruneisen_parameter": 0.13, "slope_cm-1_per_GPa": 2.6, "kinetic_energy_and_motion": "O 98%; stretches V–O"}, {"frequency_cm-1": 796, "symmetry": "Bu", "allowed_in": "infrared", "gruneisen_parameter": 0.07, "slope_cm-1_per_GPa": 1.7, "kinetic_energy_and_motion": "O 75%, V 25%; stretches V–O"}, {"frequency_cm-1": 808, "symmetry": "Ag", "allowed_in": "Raman", "gruneisen_parameter": 0.15, "slope_cm-1_per_GPa": 3.4, "kinetic_energy_and_motion": "O 75%, V 24%; stretches V–O"}, {"frequency_cm-1": 854, "symmetry": "Ag", "allowed_in": "Raman", "gruneisen_parameter": 0.17, "slope_cm-1_per_GPa": 4.0, "kinetic_energy_and_motion": "O 69%, V 31%; stretches V–O"}, {"frequency_cm-1": 898, "symmetry": "Bu", "allowed_in": "infrared", "gruneisen_parameter": -0.1, "slope_cm-1_per_GPa": -2.4, "kinetic_energy_and_motion": "O 76%, V 24%; stretches V–O"}, {"frequency_cm-1": 917, "symmetry": "Bu", "allowed_in": "infrared", "gruneisen_parameter": 0.12, "slope_cm-1_per_GPa": 3.1, "kinetic_energy_and_motion": "O 77%, V 23%; stretches V–O"}, {"frequency_cm-1": 939, "symmetry": "Ag", "allowed_in": "Raman", "gruneisen_parameter": 0.2, "slope_cm-1_per_GPa": 5.1, "kinetic_energy_and_motion": "O 73%, V 27%; stretches V–O"}, {"frequency_cm-1": 966, "symmetry": "Ag", "allowed_in": "Raman", "gruneisen_parameter": 0.03, "slope_cm-1_per_GPa": 0.8, "kinetic_energy_and_motion": "O 78%, V 22%; stretches V–O"}, {"frequency_cm-1": 1009, "symmetry": "Bu", "allowed_in": "infrared", "gruneisen_parameter": 0.08, "slope_cm-1_per_GPa": 2.1, "kinetic_energy_and_motion": "O 74%, V 26%; stretches V–O"}], "bulk_modulus_GPa": 36, "percent_change_of_axes_for_1_percent_of_volume": {"a": 0.43, "b": 0.05, "c": 0.29}}, "measured": ["Measured on V2PbO6 (Pnma): bulk modulus 86.1 GPa (synchrotron powder X-ray diffraction under pressure in neon)."], "structure": {"cell": {"a": 15.473, "b": 3.656, "c": 9.349, "beta": 111.14}, "sites": [["Pb", "4i", 0.1243, 0, 0.2201], ["V", "4i", 0.1645, 0, 0.6324], ["V", "4i", 0.395, 0, 0.1535], ["O", "4i", 0.0934, 0, 0.4549], ["O", "4i", 0.11, 0, 0.7928], ["O", "4i", 0.2735, 0, 0.6345], ["O", "4i", 0.3332, 0, 0.3057], ["O", "4i", 0.3325, 0, 0.9711], ["O", "4i", 0.4934, 0, 0.83]], "relaxed_in": "r²SCAN+rVV10", "starting_structure": "a calculated one from the Materials Project"}, "ground_state": {"method": "r²SCAN+rVV10", "program": "dft", "energy_above_hull_meV_per_atom": 12, "magnetic_order": "none"}, "notes_on_the_results": {"notes": ["A separate calculation of its harmonic spectrum, by frozen waves, found no imaginary mode at its own wavevectors.", "The remaining notes are on the crystal's structure and ground state.", "The crystal lies 12 meV per atom above another structure of this formula, one built by analogy with a form of PbNb₂O₆, in space group R-3."]}, "run_times": {"this_property": ["r²SCAN+rVV10 relaxation in a fixed cell, 7 runs (18 atoms, 180 k-points): from 11 s (1 step) to 30 s (6 steps) on 16 vCPUs (AMD EPYC), summing to 2.8 min.", "r²SCAN+rVV10 finite-difference Γ-point phonons with their ground state, 3 runs (18 atoms, 60 k-points): 3.2 to 4.7 min each on 16 vCPUs (Intel Xeon), summing to 11 min.", "Together these used 3.7 vCPU-hours."]}}